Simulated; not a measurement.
{"formula": "Cs2BiWO4(PO4)", "space_group": "Ibca", "property": "orbital make-up of the electronic states", "method": {"name": "r²SCAN, with Löwdin's projections of the states", "program": "our DFT code", "known_error": "In our tests on 61 crystals, our DFT code and VASP agreed within 0.05 eV on a centre and 1 point on a share nine times in ten, but another choice of orbitals often changes a share by 10 to 60% of itself, and typically moves a centre by 0.1 eV, or by 0.3 for an early metal's d and 0.7 for a metal's p."}, "notes": ["Our DFT code projects the states on free atoms' orbitals, made orthogonal by Löwdin's method, and our own script averages over energy, so counts and shares are approximate.", "A shell's centre is the mean energy of the middle 80% of its filled states, over all its element's atoms, and its marks are the means around their 10% and 90% points. Its count includes its share of the bonds, so a formally empty shell has one too.", "What a shell has below the lowest energy that is counted, as in the 2s bands of N, O and F, is left out, so its count can be short.", "Energies are from the valence-band top, and states are counted down to −12 eV, or −17 for Cs 5p and Bi 6s. A shell may have gaps between its marks, so its centre is a mean and needn't be a level. Weight in a distant band can pull a mark far out, and the centre too.", "The shares of the highest filled and the lowest empty state are means over any states that are degenerate with them. Those within 0.3 eV can differ, since a flatter band nearby can outweigh that state.", "The rest of the states lies in shells that aren't named, such as most elements' outer s, or in no orbital, as between the atoms. Most metals' empty p shells aren't projected on, so their neighbours' counts and shares take in part of that weight.", "The empty d shell of Cs isn't projected on, so the other atoms' shares take in part of that weight.", "These states are calculated without spin–orbit coupling, which would split Bi 6p, Cs 5p and W 5d.", "The remaining notes are on the crystal's structure and ground state.", "With spin–orbit coupling a gap in r²SCAN is usually too narrow, so it needn't be nearer the real one than the gap without."], "caution": "The crystal's structure or ground state is in some doubt; see the notes after the results.", "values": {"filled_shells": {"Cs 5p": {"electrons_per_atom": 5.9, "centre_eV": -6.25, "lower_mark_eV": -6.6, "upper_mark_eV": -5.0}, "Bi 6s": {"electrons_per_atom": 1.9, "centre_eV": -7.58, "lower_mark_eV": -9.8, "upper_mark_eV": -0.5}, "Bi 6p": {"electrons_per_atom": 1.2, "centre_eV": -3.99, "lower_mark_eV": -6.5, "upper_mark_eV": -1.6}, "W 5d": {"electrons_per_atom": 3.2, "centre_eV": -3.65, "lower_mark_eV": -4.6, "upper_mark_eV": -3.2}, "P 3p": {"electrons_per_atom": 1.0, "centre_eV": -4.56, "lower_mark_eV": -5.8, "upper_mark_eV": -2.8}, "O 2p": {"electrons_per_atom": 5.0, "centre_eV": -2.27, "lower_mark_eV": -5.2, "upper_mark_eV": -0.5}}, "shares_within_0.3_eV_of_the_valence_band_top_percent": {"O 2p": 89, "Bi 6s": 7, "Bi 6p": 1, "the rest": 2}, "shares_within_0.3_eV_of_the_conduction_band_bottom_percent": {"W 5d": 42, "Bi 6p": 25, "O 2p": 19, "P 3p": 1, "the rest": 13}, "shares_of_the_highest_filled_state_percent": {"O 2p": 82, "Bi 6s": 13, "Bi 6p": 1, "W 5d": 1, "P 3p": 1, "the rest": 3}, "shares_of_the_lowest_empty_state_percent": {"W 5d": 38, "Bi 6p": 30, "O 2p": 14, "P 3p": 2, "the rest": 17}}, "structure": {"cell": {"a": 7.176, "b": 12.645, "c": 21.461}, "sites": [["Cs", "16f", 0.0309, 0.0852, 0.1592], ["Bi", "8d", 0.25, 0.335, 0], ["W", "8e", 0, 0.25, 0.3439], ["P", "8d", 0.25, 0.0736, 0], ["O", "16f", 0.0613, 0.1415, 0.7962], ["O", "16f", 0.0816, 0.1492, 0.0082], ["O", "16f", 0.199, 0.2162, 0.3906], ["O", "16f", 0.228, 0.0008, 0.5565]], "relaxed_in": "r²SCAN", "starting_structure": "a measured one from the Crystallography Open Database"}, "ground_state": {"method": "r²SCAN", "program": "our DFT code", "energy_above_hull_meV_per_atom": 0, "magnetic_order": "none"}, "notes_on_the_results": {"notes": ["The highest energy at which Cs 5p holds most of the states is −5.83 eV, with no empty range between that and the next filled states.", "The remaining notes are on the crystal's structure and ground state.", "The ground state's band edges weren't searched for again with spin–orbit coupling, so its gap with that may be too wide.", "Without spin–orbit coupling, a wide gap in r²SCAN of an oxide of Bi is typically within about 10% of the measured edge of absorption."]}, "run_times": {"this_property": ["Our DFT code, r²SCAN single point with density of states (52 atoms, 4×4×4 k-mesh, 8×8×8 k-mesh for the density of states): 4.4 min on 16 vCPUs (AMD EPYC)."]}}